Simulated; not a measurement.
{"formula": "TlNiUTe3", "space_group": "Cmcm", "property": "band gap", "method": {"name": "HSE06, without phonons or spin–orbit coupling", "program": "dft", "known_error": "We have no test on such magnets, and in our tests on four magnetic dioxides of actinides HSE06 missed the measured gap by 0.3 eV on average."}, "notes": ["Whether the gap is direct is judged in the zone of the magnetic cell, which is twice as large as the crystal's primitive cell and folds its bands.", "Spin–orbit coupling, which is left out, may narrow this gap.", "In our tests on 202 insulators with thallium, it took 0.15 eV off the gap in the median, and up to 1.0.", "HSE06 can open a false gap in a magnetic chalcogenide, pnictide or intermetallic compound of V, Cr, Fe, Co or Ni that is really a metal, or make a real gap far too wide: in one of our tests three times the measured one.", "HSE06 with spin–orbit coupling isn't set up here for magnets.", "The remaining notes are on the crystal's structure and ground state.", "A partly filled 5f shell has several states in r²SCAN, and a calculation can end in one that is up to 0.1 eV per atom above the lowest, with another gap and another ranking of the magnetic orders. In our tests, r²SCAN's volumes for metals with moments on uranium ran from 4% too small to 7% too large.", "DFT can miss strong correlation in the 5f bands of uranium, so the real states at the Fermi level may be quite different.", "r²SCAN+rVV10 can give a metal moments that are too large, or that the real one lacks, and can choose the wrong order."], "caution": "The crystal's structure or ground state is in some doubt; see the notes after the results.", "values": {"band_gap_eV": 1.15, "gap_type": "indirect", "least_direct_gap_eV": 1.22, "band_gap_with_spin_orbit_eV": null}, "structure": {"cell": {"a": 4.15, "b": 15.36, "c": 11.267}, "sites": [["Tl", "4c", 0, 0.2508, 0.25], ["Ni", "4c", 0, 0.5339, 0.25], ["U", "4a", 0, 0, 0], ["Te", "4c", 0, 0.9337, 0.25], ["Te", "8f", 0, 0.3636, 0.5689]], "relaxed_in": "r²SCAN+rVV10", "starting_structure": "a calculated one from the Open Quantum Materials Database"}, "ground_state": {"method": "r²SCAN+rVV10", "program": "dft", "energy_above_hull_meV_per_atom": 44, "band_gap_eV": 0.0, "band_gap_with_spin_orbit_eV": 0.0, "magnetic_order": "antiferromagnetic"}, "notes_on_the_results": {"notes": ["The structure was relaxed as a metal's, since r²SCAN+rVV10 leaves it no gap.", "The remaining notes are on the crystal's structure and ground state.", "The ground state's moments on uranium are the spins alone, without the orbital moments that spin–orbit coupling brings. The real moments on uranium, and their order, may be quite different, and in many such metals they vanish."]}, "run_times": {"this_property": ["HSE06 single point with band energies (24 atoms, 12 k-points, bands at 9 k-points, spin-polarised): 92 min on 32 vCPUs (Intel Xeon).", "PBEsol+U single point, 2 runs (24 atoms, 6 k-points, spin-polarised): 53 s to 3.5 min each on 4 vCPUs (Intel Xeon).", "PBEsol+U search for the lowest filling of the orbitals (24 atoms, 6 k-points, spin-polarised, light settings): 9.7 min on 4 vCPUs (Intel Xeon).", "HSE06 single point with band energies, with its SCF unconverged, 2 runs (24 atoms, 12 k-points, bands at 9 k-points, spin-polarised): 8.2 to 10 min each on 32 vCPUs (Intel Xeon).", "Together these used 60 vCPU-hours."]}}